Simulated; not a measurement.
{"series": "Crystals in P6/mmm with 2+3 Zn and 1 X in the primitive cell: Hall coefficients", "what_changes": "the element X, and at times its site or the structure's type", "about": "These values are gathered from the members' own records, and the series may have further members that aren't given here. A pair of members is compared in the methods that have both. The methods disagree on it if two put it in opposite orders, each by more than any stated margin, and it's otherwise too close to tell if one is within that margin. Signs are counted likewise. A percentage is null where the mean size is within the margin. Agreement between methods doesn't show that they're right.", "quantities": [{"quantity": "the mean weak-field Hall coefficient at 295 K, for equal mean free paths, in 1e-10 m³/C", "methods_and_checks": ["Plane-wave PAW DFT, on perfect crystals at zero pressure, some of which may really be disordered, or stable only at another pressure or temperature. The main method is r²SCAN. Every method takes the main one's 0 K lattice. The transport is semiclassical, and the scattering isn't calculated: all states are assumed to have equal paths. The mean is a third of the Hall tensor's trace, and is negative for electrons. Our Hall coefficients missed their lab check, which was fixed beforehand for equal paths. In 15 nonmagnetic compounds at room temperature, two of them silicides and none an aluminide, the main method's differed from the measured ones by a median 59%, with one sign wrong, and 5 of 14 elements' signs were wrong too. For equal times the compounds' differed by 57%, with no sign wrong. With the phonons' own scattering they differed by 39%, with no sign wrong, in the 14 that gave a value. Most of the measurements are of films or were read off figures, and three doubtful ones were left out. Other studies of three of our worst misses, which we looked for only afterwards, differ from those used by up to tenfold and lie nearer to ours, so these figures may overstate our errors up to twofold."], "members": [{"member": "CaZn5 (P6/mmm)", "note": "In HSE06 the program warned of a possible lower state, with a gap or unpaired spins, though true metals can get that warning too. None was searched for.", "r²SCAN": 1.3, "PBEsol": 1.14, "LAK": 1.34, "HSE06": 1.34}, {"member": "SrZn5 (P6/mmm)", "note": "In HSE06 the program warned of a possible lower state, with a gap or unpaired spins, though true metals can get that warning too. None was searched for.", "r²SCAN": 1.2, "PBEsol": 1.06, "LAK": 1.31, "HSE06": 1.23, "r²SCAN with spin–orbit coupling": 1.21}, {"member": "YZn5 (P6/mmm)", "r²SCAN": 2.05, "PBEsol": 2.1, "LAK": 2.02, "HSE06": 2.07, "r²SCAN with spin–orbit coupling": 2.04}, {"member": "LaZn5 (P6/mmm)", "r²SCAN": 2.6, "PBEsol": 1.91, "LAK": 3.34, "HSE06": 3.12, "r²SCAN with spin–orbit coupling": 3.06}], "agreement": {"margin": 0.05, "all methods": {"on_each_member's_sign": {"agree": 4, "disagree": 0}, "on_each_pair's_order": {"agree": 4, "disagree": 1, "too_close_to_tell": 1}}, "PBEsol against r²SCAN": {"on_each_member's_sign": {"agree": 4, "disagree": 0}, "on_each_pair's_order": {"agree": 5, "disagree": 1}, "mean_difference": -0.235, "mean_absolute_difference_as_percent_of_the_mean_size": 14.5, "mean_absolute_difference_in_changes_between_members_as_percent_of_their_mean_size": 45.3}, "LAK against r²SCAN": {"on_each_member's_sign": {"agree": 4, "disagree": 0}, "on_each_pair's_order": {"agree": 5, "disagree": 0, "too_close_to_tell": 1}, "mean_difference": 0.215, "mean_absolute_difference_as_percent_of_the_mean_size": 12.9, "mean_absolute_difference_in_changes_between_members_as_percent_of_their_mean_size": 48.1}, "HSE06 against r²SCAN": {"on_each_member's_sign": {"agree": 4, "disagree": 0}, "on_each_pair's_order": {"agree": 6, "disagree": 0}, "mean_difference": 0.153, "mean_absolute_difference_as_percent_of_the_mean_size": 8.5, "mean_absolute_difference_in_changes_between_members_as_percent_of_their_mean_size": 30.5}, "r²SCAN with spin–orbit coupling against r²SCAN": {"on_each_member's_sign": {"agree": 3, "disagree": 0}, "on_each_pair's_order": {"agree": 3, "disagree": 0}, "mean_difference": 0.153, "mean_absolute_difference_as_percent_of_the_mean_size": 8.2, "mean_absolute_difference_in_changes_between_members_as_percent_of_their_mean_size": 33.6}}}, {"quantity": "the mean weak-field Hall coefficient at 295 K, for equal relaxation times, in 1e-10 m³/C", "methods_and_checks": ["Plane-wave PAW DFT, on perfect crystals at zero pressure, some of which may really be disordered, or stable only at another pressure or temperature. The main method is r²SCAN. Every method takes the main one's 0 K lattice. The transport is semiclassical, and the scattering isn't calculated: all states are assumed to have equal times. The mean is a third of the Hall tensor's trace, and is negative for electrons. Our Hall coefficients missed their lab check, which was fixed beforehand for equal paths. In 15 nonmagnetic compounds at room temperature, two of them silicides and none an aluminide, the main method's differed from the measured ones by a median 59%, with one sign wrong, and 5 of 14 elements' signs were wrong too. For equal times the compounds' differed by 57%, with no sign wrong. With the phonons' own scattering they differed by 39%, with no sign wrong, in the 14 that gave a value. Most of the measurements are of films or were read off figures, and three doubtful ones were left out. Other studies of three of our worst misses, which we looked for only afterwards, differ from those used by up to tenfold and lie nearer to ours, so these figures may overstate our errors up to twofold."], "members": [{"member": "CaZn5 (P6/mmm)", "note": "In HSE06 the program warned of a possible lower state, with a gap or unpaired spins, though true metals can get that warning too. None was searched for.", "r²SCAN": 0.89, "PBEsol": 0.653, "LAK": 0.961, "HSE06": 0.912}, {"member": "SrZn5 (P6/mmm)", "note": "In HSE06 the program warned of a possible lower state, with a gap or unpaired spins, though true metals can get that warning too. None was searched for.", "r²SCAN": 0.541, "PBEsol": 0.375, "LAK": 0.687, "HSE06": 0.51, "r²SCAN with spin–orbit coupling": 0.564}, {"member": "YZn5 (P6/mmm)", "r²SCAN": 2.63, "PBEsol": 3.07, "LAK": 2.38, "HSE06": 2.46, "r²SCAN with spin–orbit coupling": 2.62}, {"member": "LaZn5 (P6/mmm)", "r²SCAN": 5.41, "PBEsol": 4.66, "LAK": 6.15, "HSE06": 6.3, "r²SCAN with spin–orbit coupling": 5.58}], "agreement": {"margin": 0.05, "all methods": {"on_each_member's_sign": {"agree": 4, "disagree": 0}, "on_each_pair's_order": {"agree": 6, "disagree": 0}}, "PBEsol against r²SCAN": {"on_each_member's_sign": {"agree": 4, "disagree": 0}, "on_each_pair's_order": {"agree": 6, "disagree": 0}, "mean_difference": -0.178, "mean_absolute_difference_as_percent_of_the_mean_size": 16.8, "mean_absolute_difference_in_changes_between_members_as_percent_of_their_mean_size": 22.3}, "LAK against r²SCAN": {"on_each_member's_sign": {"agree": 4, "disagree": 0}, "on_each_pair's_order": {"agree": 6, "disagree": 0}, "mean_difference": 0.177, "mean_absolute_difference_as_percent_of_the_mean_size": 12.7, "mean_absolute_difference_in_changes_between_members_as_percent_of_their_mean_size": 18.6}, "HSE06 against r²SCAN": {"on_each_member's_sign": {"agree": 4, "disagree": 0}, "on_each_pair's_order": {"agree": 6, "disagree": 0}, "mean_difference": 0.178, "mean_absolute_difference_as_percent_of_the_mean_size": 11.8, "mean_absolute_difference_in_changes_between_members_as_percent_of_their_mean_size": 19.8}, "r²SCAN with spin–orbit coupling against r²SCAN": {"on_each_member's_sign": {"agree": 3, "disagree": 0}, "on_each_pair's_order": {"agree": 3, "disagree": 0}, "mean_difference": 0.061, "mean_absolute_difference_as_percent_of_the_mean_size": 2.4, "mean_absolute_difference_in_changes_between_members_as_percent_of_their_mean_size": 3.7}}}, {"quantity": "the transverse magnetoresistance at 295 K, in 10 T and for a path of 10 nm, in %", "methods_and_checks": ["Plane-wave PAW DFT, on perfect crystals at zero pressure, some of which may really be disordered, or stable only at another pressure or temperature. The main method is r²SCAN. Every method takes the main one's 0 K lattice. The transport is semiclassical, and the scattering isn't calculated: all states are assumed to have equal paths. It's a mean over three axes at right angles, and has no lab check."], "members": [{"member": "CaZn5 (P6/mmm)", "note": "In HSE06 the program warned of a possible lower state, with a gap or unpaired spins, though true metals can get that warning too. None was searched for.", "r²SCAN": 2.5, "PBEsol": 2.6, "LAK": 2.6, "HSE06": 2.7}, {"member": "SrZn5 (P6/mmm)", "note": "In HSE06 the program warned of a possible lower state, with a gap or unpaired spins, though true metals can get that warning too. None was searched for.", "r²SCAN": 2.6, "PBEsol": 2.8, "LAK": 2.6, "HSE06": 2.7, "r²SCAN with spin–orbit coupling": 2.6}, {"member": "YZn5 (P6/mmm)", "r²SCAN": 2.3, "PBEsol": 2.2, "LAK": 2.3, "HSE06": 2.3, "r²SCAN with spin–orbit coupling": 2.3}, {"member": "LaZn5 (P6/mmm)", "r²SCAN": 1.9, "PBEsol": 1.9, "LAK": 1.7, "HSE06": 1.8, "r²SCAN with spin–orbit coupling": 1.7}], "agreement": {"margin": 0.01, "all methods": {"on_each_member's_sign": {"agree": 4, "disagree": 0}, "on_each_pair's_order": {"agree": 5, "disagree": 0, "too_close_to_tell": 1}}, "PBEsol against r²SCAN": {"on_each_member's_sign": {"agree": 4, "disagree": 0}, "on_each_pair's_order": {"agree": 6, "disagree": 0}, "mean_difference": 0.05, "mean_absolute_difference_as_percent_of_the_mean_size": 4.3, "mean_absolute_difference_in_changes_between_members_as_percent_of_their_mean_size": 43.5}, "LAK against r²SCAN": {"on_each_member's_sign": {"agree": 4, "disagree": 0}, "on_each_pair's_order": {"agree": 5, "disagree": 0, "too_close_to_tell": 1}, "mean_difference": -0.025, "mean_absolute_difference_as_percent_of_the_mean_size": 3.2, "mean_absolute_difference_in_changes_between_members_as_percent_of_their_mean_size": 39.1}, "HSE06 against r²SCAN": {"on_each_member's_sign": {"agree": 4, "disagree": 0}, "on_each_pair's_order": {"agree": 5, "disagree": 0, "too_close_to_tell": 1}, "mean_difference": 0.05, "mean_absolute_difference_as_percent_of_the_mean_size": 4.3, "mean_absolute_difference_in_changes_between_members_as_percent_of_their_mean_size": 43.5}, "r²SCAN with spin–orbit coupling against r²SCAN": {"on_each_member's_sign": {"agree": 3, "disagree": 0}, "on_each_pair's_order": {"agree": 3, "disagree": 0}, "mean_difference": -0.0667, "mean_absolute_difference_as_percent_of_the_mean_size": 2.9, "mean_absolute_difference_in_changes_between_members_as_percent_of_their_mean_size": 28.6}}}]}